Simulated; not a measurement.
{"formula": "NdPt4In", "space_group": "F-43m", "property": "electric field gradients and quadrupole couplings", "method": {"name": "r²SCAN", "program": "our DFT code", "known_error": "These runs use's own PAW data, which differ from the ground state's."}, "notes": ["The gradients are for atoms at rest. Vzz is the tensor's principal value of largest size.", "Spin–orbit coupling is left out, which can move the gradients at and beside Pt and In. In our tests it moved some heavy elements' by next to nothing, and Bi's in Bi₂Se₃ by over half.", "We haven't compared a gradient at Pt with measurement, so the known error doesn't cover it.", "In our tests on five metals of lanthanides with 4f in the core, each relaxed in both codes, our DFT code's and VASP's gradients at atoms other than the lanthanide and Pt differed by up to a quarter, and small ones and their asymmetries by more.", "The remaining notes are on the crystal's structure and ground state.", "Nd is calculated as trivalent, with its 4f electrons held in the core, so their moment and levels are left out. Its PAW file is pslibrary's, regenerated with an added f projector that was set by agreement with VASP.", "The ground state's values with spin–orbit coupling are our DFT code's without it, plus the changes that VASP finds in r²SCAN, since our DFT code can't add it with our PAW files that hold 4f electrons in the core."], "values": {"sites": {"Nd": {"Vzz_1e21_V_per_m2": 0.0}, "Pt": {"Vzz_1e21_V_per_m2": -30.3, "asymmetry": 0.0, "Vzz_axis": "along ⟨111⟩"}, "In": {"Vzz_1e21_V_per_m2": 0.0}}}, "structure": {"cell": {"a": 7.654}, "sites": [["Nd", "4a", 0, 0, 0], ["Pt", "16e", 0.6244, 0.6244, 0.6244], ["In", "4c", 0.25, 0.25, 0.25]], "relaxed_in": "r²SCAN", "starting_structure": "a calculated one from the Materials Project"}, "ground_state": {"method": "r²SCAN", "program": "our DFT code", "energy_above_hull_meV_per_atom": 0, "magnetic_order_without_4f_moments": "none"}, "notes_on_the_results": {"notes": ["Among the atoms of Pt, Vzz lies along 4 different directions.", "By Löwdin's projections in our DFT code, Pt's d orbitals hold 8.99 electrons, and dxy + dx²−y² − (dxz + dyz)/2 − dz² is +0.12, with z along the axis of Vzz. These counts move charge from anions to cations, so they compare only between sites with like neighbours, and to about 0.03 electron. A positive imbalance makes Vzz more positive, but uneven p orbitals, which aren't counted, often outweigh it.", "The gradient at Pt is what is left of large parts that cancel."]}, "run_times": {"this_property": ["Our DFT code, r²SCAN single point with electric field gradients (6 atoms, 15×15×15 k-mesh): 30 s on 4 vCPUs (Intel Xeon).", "Our DFT code, r²SCAN single point with electric field gradients on a coarser k-mesh as a check (6 atoms, 12×12×12 k-mesh): 31 s on 4 vCPUs (Intel Xeon).", "Our DFT code, r²SCAN single point (6 atoms, 9×9×9 k-mesh): 15 s on 4 vCPUs (AMD EPYC).", "Together these used 5.1 vCPU-minutes."]}}